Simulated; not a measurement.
{"formula": "W2MoTe2Se2S2", "space_group": "P3m1", "property": "electric field gradients and quadrupole couplings", "method": {"name": "r²SCAN+rVV10", "program": "dft", "known_error": "In our tests on 74 crystals, 83 quadrupole couplings of various elements lay typically 10% from the measured ones, and within 25% four times in five, though small ones can be far off."}, "notes": ["The gradients are for atoms at rest. Vzz is the tensor's principal value of largest size. A coupling is the size of eQVzz/h, for the isotope's tabulated quadrupole moment Q (Stone, IAEA, INDC(NDS)-0833, 2021). A site's number counts its element's sites in the structure's order.", "Spin–orbit coupling is left out, which can move the gradients at and beside W and Te. In our tests it moved some heavy elements' by next to nothing, and Bi's in Bi₂Se₃ by over half.", "We haven't compared a gradient at W1 and W2 with measurement, so the known error doesn't cover it."], "caution": "The crystal's structure or ground state is in some doubt; see the notes after the results.", "structure": {"cell": {"a": 3.325, "c": 20.579}, "sites": [["W", "1a", 0, 0, 0], ["W", "1a", 0, 0, 0.3564], ["Mo", "1b", "1/3", "2/3", 0.664], ["Te", "1b", "1/3", "2/3", 0.0917], ["Te", "1b", "1/3", "2/3", 0.9082], ["Se", "1a", 0, 0, 0.5838], ["Se", "1a", 0, 0, 0.7443], ["S", "1b", "1/3", "2/3", 0.2829], ["S", "1b", "1/3", "2/3", 0.43]], "relaxed_in": "r²SCAN+rVV10", "starting_structure": "a calculated one from the Alexandria database"}, "values": {"sites": {"W1": {"Vzz_1e21_V_per_m2": -8.94, "asymmetry": 0.0}, "W2": {"Vzz_1e21_V_per_m2": -20.0, "asymmetry": 0.0}, "Mo": {"Vzz_1e21_V_per_m2": -7.44, "asymmetry": 0.0, "isotope": "95Mo", "quadrupole_coupling_size_MHz": 3.96, "highest_NQR_line_MHz": 1.19}, "Te1": {"Vzz_1e21_V_per_m2": -14.5, "asymmetry": 0.0}, "Te2": {"Vzz_1e21_V_per_m2": -13.8, "asymmetry": 0.0}, "Se1": {"Vzz_1e21_V_per_m2": -10.9, "asymmetry": 0.0}, "Se2": {"Vzz_1e21_V_per_m2": -10.4, "asymmetry": 0.0}, "S1": {"Vzz_1e21_V_per_m2": -6.24, "asymmetry": 0.0, "Vzz_axis": "along c", "isotope": "33S", "quadrupole_coupling_size_MHz": 10.5, "highest_NQR_line_MHz": 5.23}, "S2": {"Vzz_1e21_V_per_m2": -6.09, "asymmetry": 0.0, "Vzz_axis": "along c", "isotope": "33S", "quadrupole_coupling_size_MHz": 10.2, "highest_NQR_line_MHz": 5.11}}}, "ground_state": {"method": "r²SCAN+rVV10", "program": "dft", "energy_above_hull_meV_per_atom": 97, "magnetic_order": "none"}, "notes_on_the_results": {"notes": ["By Löwdin's projections, S1's p orbital along the axis of Vzz holds 1.57 electrons, and the two across it 1.41 each on average; S2's p orbital along the axis of Vzz holds 1.56 electrons, and the two across it 1.41 each on average. These counts move charge from anions to cations, so they compare only between sites with like neighbours, and to about 0.03 electron. In our tests an imbalance of under 0.2 electron followed the gradient poorly.", "The remaining notes are on the crystal's structure and ground state.", "Another structure of this formula, one from the Materials Project in space group P3m1 too but with its atoms arranged differently, lies 10 meV per atom below the crystal.", "In r²SCAN+rVV10, a gap as narrow as this crystal's is often half the real one, or less.", "Spin–orbit coupling takes the ground state's density of states at the Fermi level from 0.00 to 0.04 per eV per atom."]}, "run_times": {"this_property": ["r²SCAN+rVV10 single point with electric field gradients, 2 runs (9 atoms): 26 s (2,352 k-points) and 38 s (1,444 k-points) on 16 vCPUs.", "r²SCAN+rVV10 single point (9 atoms, 450 k-points): 46 s on 4 vCPUs (AMD EPYC).", "Together these used 20 vCPU-minutes."]}}